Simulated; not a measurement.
{"formula": "SrCu2O3", "space_group": "Cmmm", "property": "altermagnetism and spin splitting", "method": {"name": "r²SCAN", "program": "dft", "known_error": "Its classing of a given order agreed with a second analysis for all 137 antiferromagnets in our tests, so it is as sure as the calculated order and structure."}, "notes": ["In the calculated order, spins are opposed in half of the Cu–Cu pairs at 2.77 Å and in all at 3.50 Å. The real crystal's pattern can be another.", "The remaining notes are on the crystal's structure and ground state.", "The measured crystal that matches it was made under high pressure, and may be only metastable at normal pressure.", "r²SCAN can choose the wrong magnetic order, or give one to a crystal that really has none."], "caution": "The crystal's structure or ground state is in some doubt; see the notes after the results.", "values": {"is_altermagnet": false, "largest_spin_moment_within_a_sphere_μB": 0.51}, "structure": {"cell": {"a": 3.919, "b": 11.526, "c": 3.504}, "sites": [["Sr", "2a", 0, 0, 0], ["Cu", "4j", 0, 0.3347, 0.5], ["O", "2c", 0.5, 0, 0.5], ["O", "4j", 0, 0.1704, 0.5]], "relaxed_in": "r²SCAN", "starting_structure": "a measured one from the Crystallography Open Database"}, "ground_state": {"method": "r²SCAN", "program": "dft", "energy_above_hull_meV_per_atom": 8, "magnetic_order": "antiferromagnetic"}, "notes_on_the_results": {"notes": ["It isn't an altermagnet, since a translation takes one spin's atoms to the other's, which makes the two spins' bands the same at every k-point. None of the orders that were searched is one.", "The remaining notes are on the crystal's structure and ground state.", "Without a U, the gap in r²SCAN of a compound with moments on an open d shell can be several times too narrow."]}}